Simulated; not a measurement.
{"series": "Responses to fields and strains: GaN with n Gd on cation sites, in a cell of 48 formula units, as a film at -3% strain", "what_changes": "the number n", "about": "These values are gathered from the members' own records, and the series may have further members that aren't given here. A pair of members is compared in the methods that have both. The methods disagree on it if two put it in opposite orders, each by more than any stated margin, and it's otherwise too close to tell if one is within that margin. Signs are counted likewise. A percentage is null where the mean size is within the margin. Agreement between methods doesn't show that they're right.", "quantities": [{"quantity": "the wurtzite phase's static permittivity along c", "methods_and_checks": ["DFT, for one domain at 0 K, from structures that the learned potential PET-MAD proposed. Each functional has its own relaxations. Against measurements, the static permittivity of stress-free cells in r²SCAN+rVV10 had errors of +0 to +1% (2 values) in GaN."], "members": [{"member": "n = 0 (Ga48N48)", "r²SCAN+rVV10": 10.19, "r²SCAN": 10.28, "PBEsol": 10.79, "LDA": 10.33}, {"member": "n = 4 (Ga44Gd4N48)", "r²SCAN+rVV10": 11.06, "r²SCAN": 11.16, "PBEsol": 11.67, "LDA": 11.23}, {"member": "n = 8 (Ga40Gd8N48)", "r²SCAN+rVV10": 11.93, "r²SCAN": 12.03, "PBEsol": 12.56, "LDA": 12.14}, {"member": "n = 16 (Ga32Gd16N48)", "r²SCAN+rVV10": 13.64, "r²SCAN": 13.72, "PBEsol": 14.31, "LDA": 13.95}], "agreement": {"margin": 0.05, "all methods": {"on_each_member's_sign": {"agree": 4, "disagree": 0}, "on_each_pair's_order": {"agree": 6, "disagree": 0}}, "r²SCAN against r²SCAN+rVV10": {"on_each_member's_sign": {"agree": 4, "disagree": 0}, "on_each_pair's_order": {"agree": 6, "disagree": 0}, "mean_difference": 0.0925, "mean_absolute_difference_as_percent_of_the_mean_size": 0.8, "mean_absolute_difference_in_changes_between_members_as_percent_of_their_mean_size": 0.6}, "PBEsol against r²SCAN+rVV10": {"on_each_member's_sign": {"agree": 4, "disagree": 0}, "on_each_pair's_order": {"agree": 6, "disagree": 0}, "mean_difference": 0.627, "mean_absolute_difference_as_percent_of_the_mean_size": 5.4, "mean_absolute_difference_in_changes_between_members_as_percent_of_their_mean_size": 2.0}, "LDA against r²SCAN+rVV10": {"on_each_member's_sign": {"agree": 4, "disagree": 0}, "on_each_pair's_order": {"agree": 6, "disagree": 0}, "mean_difference": 0.208, "mean_absolute_difference_as_percent_of_the_mean_size": 1.8, "mean_absolute_difference_in_changes_between_members_as_percent_of_their_mean_size": 4.9}}}, {"quantity": "the wurtzite phase's e33, in C/m²", "methods_and_checks": ["DFT, for one domain at 0 K, from structures that the learned potential PET-MAD proposed. Each functional has its own relaxations. This quantity wasn't checked against measurements in GaN."], "members": [{"member": "n = 0 (Ga48N48)", "r²SCAN+rVV10": 0.49, "r²SCAN": 0.43, "PBEsol": 0.46, "LDA": 0.53}, {"member": "n = 4 (Ga44Gd4N48)", "r²SCAN+rVV10": 0.52, "r²SCAN": 0.46, "PBEsol": 0.48, "LDA": 0.55}, {"member": "n = 8 (Ga40Gd8N48)", "r²SCAN+rVV10": 0.55, "r²SCAN": 0.49, "PBEsol": 0.51, "LDA": 0.57}, {"member": "n = 16 (Ga32Gd16N48)", "r²SCAN+rVV10": 0.68, "r²SCAN": 0.63, "PBEsol": 0.7, "LDA": 0.73}], "agreement": {"margin": 0.015, "all methods": {"on_each_member's_sign": {"agree": 4, "disagree": 0}, "on_each_pair's_order": {"agree": 6, "disagree": 0}}, "r²SCAN against r²SCAN+rVV10": {"on_each_member's_sign": {"agree": 4, "disagree": 0}, "on_each_pair's_order": {"agree": 6, "disagree": 0}, "mean_difference": -0.0575, "mean_absolute_difference_as_percent_of_the_mean_size": 10.3, "mean_absolute_difference_in_changes_between_members_as_percent_of_their_mean_size": 5.0}, "PBEsol against r²SCAN+rVV10": {"on_each_member's_sign": {"agree": 4, "disagree": 0}, "on_each_pair's_order": {"agree": 6, "disagree": 0}, "mean_difference": -0.0225, "mean_absolute_difference_as_percent_of_the_mean_size": 5.8, "mean_absolute_difference_in_changes_between_members_as_percent_of_their_mean_size": 31.7}, "LDA against r²SCAN+rVV10": {"on_each_member's_sign": {"agree": 4, "disagree": 0}, "on_each_pair's_order": {"agree": 6, "disagree": 0}, "mean_difference": 0.035, "mean_absolute_difference_as_percent_of_the_mean_size": 6.2, "mean_absolute_difference_in_changes_between_members_as_percent_of_their_mean_size": 16.7}}}, {"quantity": "the wurtzite phase's d33 with its plane clamped, in pm/V", "methods_and_checks": ["DFT, for one domain at 0 K, from structures that the learned potential PET-MAD proposed. Each functional has its own relaxations. This quantity wasn't checked against measurements in GaN."], "members": [{"member": "n = 0 (Ga48N48)", "r²SCAN+rVV10": 1.04, "r²SCAN": 0.93, "PBEsol": 1.02, "LDA": 1.1}, {"member": "n = 4 (Ga44Gd4N48)", "r²SCAN+rVV10": 1.33, "r²SCAN": 1.19, "PBEsol": 1.29, "LDA": 1.38}, {"member": "n = 8 (Ga40Gd8N48)", "r²SCAN+rVV10": 1.6, "r²SCAN": 1.45, "PBEsol": 1.59, "LDA": 1.67}, {"member": "n = 16 (Ga32Gd16N48)", "r²SCAN+rVV10": 2.52, "r²SCAN": 2.38, "PBEsol": 2.71, "LDA": 2.64}], "agreement": {"margin": 0.05, "all methods": {"on_each_member's_sign": {"agree": 4, "disagree": 0}, "on_each_pair's_order": {"agree": 6, "disagree": 0}}, "r²SCAN against r²SCAN+rVV10": {"on_each_member's_sign": {"agree": 4, "disagree": 0}, "on_each_pair's_order": {"agree": 6, "disagree": 0}, "mean_difference": -0.135, "mean_absolute_difference_as_percent_of_the_mean_size": 8.3, "mean_absolute_difference_in_changes_between_members_as_percent_of_their_mean_size": 2.5}, "PBEsol against r²SCAN+rVV10": {"on_each_member's_sign": {"agree": 4, "disagree": 0}, "on_each_pair's_order": {"agree": 6, "disagree": 0}, "mean_difference": 0.03, "mean_absolute_difference_as_percent_of_the_mean_size": 4.0, "mean_absolute_difference_in_changes_between_members_as_percent_of_their_mean_size": 14.9}, "LDA against r²SCAN+rVV10": {"on_each_member's_sign": {"agree": 4, "disagree": 0}, "on_each_pair's_order": {"agree": 6, "disagree": 0}, "mean_difference": 0.075, "mean_absolute_difference_as_percent_of_the_mean_size": 4.6, "mean_absolute_difference_in_changes_between_members_as_percent_of_their_mean_size": 4.7}}}, {"quantity": "the wurtzite phase's thickness coupling kt², in %", "methods_and_checks": ["DFT, for one domain at 0 K, from structures that the learned potential PET-MAD proposed. Each functional has its own relaxations. This quantity wasn't checked against measurements in GaN."], "members": [{"member": "n = 0 (Ga48N48)", "r²SCAN+rVV10": 0.6, "r²SCAN": 0.4, "PBEsol": 0.5, "LDA": 0.6}, {"member": "n = 4 (Ga44Gd4N48)", "r²SCAN+rVV10": 0.7, "r²SCAN": 0.5, "PBEsol": 0.6, "LDA": 0.8}, {"member": "n = 8 (Ga40Gd8N48)", "r²SCAN+rVV10": 0.8, "r²SCAN": 0.7, "PBEsol": 0.7, "LDA": 0.9}, {"member": "n = 16 (Ga32Gd16N48)", "r²SCAN+rVV10": 1.4, "r²SCAN": 1.2, "PBEsol": 1.5, "LDA": 1.5}], "agreement": {"margin": 0.15, "all methods": {"on_each_member's_sign": {"agree": 4, "disagree": 0}, "on_each_pair's_order": {"agree": 4, "disagree": 0, "too_close_to_tell": 2}}, "r²SCAN against r²SCAN+rVV10": {"on_each_member's_sign": {"agree": 4, "disagree": 0}, "on_each_pair's_order": {"agree": 4, "disagree": 0, "too_close_to_tell": 2}, "mean_difference": -0.175, "mean_absolute_difference_as_percent_of_the_mean_size": 20.0, "mean_absolute_difference_in_changes_between_members_as_percent_of_their_mean_size": 12.0}, "PBEsol against r²SCAN+rVV10": {"on_each_member's_sign": {"agree": 4, "disagree": 0}, "on_each_pair's_order": {"agree": 4, "disagree": 0, "too_close_to_tell": 2}, "mean_difference": -0.05, "mean_absolute_difference_as_percent_of_the_mean_size": 11.4, "mean_absolute_difference_in_changes_between_members_as_percent_of_their_mean_size": 24.0}, "LDA against r²SCAN+rVV10": {"on_each_member's_sign": {"agree": 4, "disagree": 0}, "on_each_pair's_order": {"agree": 4, "disagree": 0, "too_close_to_tell": 2}, "mean_difference": 0.075, "mean_absolute_difference_as_percent_of_the_mean_size": 8.6, "mean_absolute_difference_in_changes_between_members_as_percent_of_their_mean_size": 12.0}}}, {"quantity": "the wurtzite phase's C33, in GPa", "methods_and_checks": ["DFT, for one domain at 0 K, from structures that the learned potential PET-MAD proposed. Each functional has its own relaxations. Against measurements, the stiffness of stress-free cells in r²SCAN+rVV10 had errors of −2 to +5% (5 values) in GaN."], "members": [{"member": "n = 0 (Ga48N48)", "r²SCAN+rVV10": 474.0, "r²SCAN": 467.0, "PBEsol": 448.0, "LDA": 480.0}, {"member": "n = 4 (Ga44Gd4N48)", "r²SCAN+rVV10": 392.0, "r²SCAN": 387.0, "PBEsol": 372.0, "LDA": 397.0}, {"member": "n = 8 (Ga40Gd8N48)", "r²SCAN+rVV10": 340.0, "r²SCAN": 336.0, "PBEsol": 322.0, "LDA": 344.0}, {"member": "n = 16 (Ga32Gd16N48)", "r²SCAN+rVV10": 272.0, "r²SCAN": 267.0, "PBEsol": 257.0, "LDA": 276.0}], "agreement": {"margin": 1.5, "all methods": {"on_each_member's_sign": {"agree": 4, "disagree": 0}, "on_each_pair's_order": {"agree": 6, "disagree": 0}}, "r²SCAN against r²SCAN+rVV10": {"on_each_member's_sign": {"agree": 4, "disagree": 0}, "on_each_pair's_order": {"agree": 6, "disagree": 0}, "mean_difference": -5.25, "mean_absolute_difference_as_percent_of_the_mean_size": 1.4, "mean_absolute_difference_in_changes_between_members_as_percent_of_their_mean_size": 1.4}, "PBEsol against r²SCAN+rVV10": {"on_each_member's_sign": {"agree": 4, "disagree": 0}, "on_each_pair's_order": {"agree": 6, "disagree": 0}, "mean_difference": -19.8, "mean_absolute_difference_as_percent_of_the_mean_size": 5.3, "mean_absolute_difference_in_changes_between_members_as_percent_of_their_mean_size": 5.3}, "LDA against r²SCAN+rVV10": {"on_each_member's_sign": {"agree": 4, "disagree": 0}, "on_each_pair's_order": {"agree": 6, "disagree": 0}, "mean_difference": 4.75, "mean_absolute_difference_as_percent_of_the_mean_size": 1.3, "mean_absolute_difference_in_changes_between_members_as_percent_of_their_mean_size": 1.1}}}]}